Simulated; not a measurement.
{"formula": "La2Hf2O7", "space_group": "Fd-3m", "property": "Seebeck coefficient against doping and temperature", "of": {"carriers": "electrons"}, "method": {"name": "Boltzmann equation at a constant relaxation time, on r²SCAN's bands with spin–orbit coupling", "program": "The DFT code and BoltzTraP2 26.3.1"}, "notes": ["BoltzTraP2 interpolated the bands from 45 k-points that symmetry leaves distinct, and misses further points near the edges by about 3 meV.", "Each mass is that of one parabolic band with as many electrons and the same conductivity or Seebeck coefficient.", "While one sign of carrier conducts, the coefficient depends on how the relaxation time changes with energy, and not on its length. The second set of values has scattering in proportion to the density of states, which in doped crystals missed measurements by more, nearly always falling short, and sometimes had the wrong sign.", "Doping only moves the Fermi level in the static crystal's bands, which is crude at 10²¹ per cm³. Phonon drag and polarons are left out, and whether the crystal can be so doped or so heated isn't calculated.", "The remaining notes are on the crystal's structure and ground state.", "The gap in r²SCAN is typically 20 to 30% too narrow, by our tests."], "caution": "Some of these results are doubtful; see the notes after them.", "values": {"net_doping_per_cm3": [1e+18, 1e+19, 1e+20, 1e+21], "seebeck_coefficient_microvolt_per_K": {"300 K": [-791, -593, -395, -198], "600 K": [-825, -627, -428, -225], "900 K": [-834, -635, -436, -234]}, "seebeck_coefficient_with_scattering_by_density_of_states_microvolt_per_K": {"300 K": [-790, -592, -396, -212], "600 K": [-843, -644, -446, -245], "900 K": [-848, -650, -451, -248]}, "conductivity_over_relaxation_time_1e18_per_ohm_m_s": {"300 K": [0.006, 0.06, 0.59, 5.9], "600 K": [0.0056, 0.056, 0.56, 5.6], "900 K": [0.005, 0.05, 0.5, 4.9]}, "fermi_level_above_the_conduction_band_bottom_eV": {"300 K": [-0.18, -0.12, -0.06, 0.01], "600 K": [-0.4, -0.28, -0.16, -0.03], "900 K": [-0.63, -0.45, -0.27, -0.08]}, "conductivity_mass_in_electron_masses": {"300 K": [4.7, 4.7, 4.7, 4.8], "600 K": [5.0, 5.0, 5.0, 5.1], "900 K": [5.6, 5.6, 5.6, 5.8]}, "seebeck_mass_in_electron_masses": {"300 K": [10, 10, 10, 9.4], "600 K": [6.5, 6.5, 6.5, 6.0], "900 K": [4.7, 4.6, 4.6, 4.3]}, "highest_power_factor_over_relaxation_time_1e10_W_per_m_K2_s": {"300 K": 23, "600 K": 28, "900 K": 27}, "doping_at_that_power_factor_per_cm3": {"300 K": 1e+21, "600 K": 1e+21, "900 K": 1e+21}, "seebeck_coefficient_at_that_power_factor_microvolt_per_K": {"300 K": -198, "600 K": -225, "900 K": -234}, "gap_of_these_bands_eV": 4.7}, "structure": {"origin_choice": 2, "cell": {"a": 10.773}, "sites": [["La", "16c", 0, 0, 0], ["Hf", "16d", 0.5, 0.5, 0.5], ["O", "8a", 0.125, 0.125, 0.125], ["O", "48f", 0.42, 0.125, 0.125]], "relaxed_in": "r²SCAN", "starting_structure": "a calculated one from the Materials Project"}, "ground_state": {"method": "r²SCAN", "program": "dft", "energy_above_hull_meV_per_atom": 0, "magnetic_order": "none"}, "notes_on_the_results": {"notes": ["The bands have a gap of 4.70 eV, against a gap of 4.76 eV without spin–orbit coupling. r²SCAN puts empty f bands too low and filled ones too high, so these results would be unreliable if the narrow f bands of La lay near a band edge, which this calculation doesn't tell.", "Within 0.3 eV of their bottom, the conduction bands have minima at X (3 valleys, shared by 2 bands) and at Γ (one valley, 0.18 eV higher). Valleys with a barrier of under 15 meV between them count as one.", "The highest power factor is sought among the dopings of 10¹⁷ to 10²¹ per cm³ that give the coefficient the carriers' own sign, and leave the Fermi level within 0.5 eV of the gap. At 300, 600 and 900 K it is still rising at one of those limits.", "The remaining notes are on the crystal's structure and ground state.", "Learned potentials relaxed some other structures of this formula and put them higher, and DFT didn't calculate them, so one may still be lower."], "on_the_method": {"known_error": "In our only tests with gaps over 1 eV in r²SCAN, on three oxides and TiCoSb, whose gaps reach 2.2 eV, it fell short of all 14 measured coefficients, typically by a third."}}, "run_times": {"this_property": ["r²SCAN+SOC single point with band energies, 3 runs (22 atoms, 3×3×3 k-mesh): from 13 s (bands at 10 k-points) to 37 s (bands at 57 k-points) on 16 vCPUs (AMD EPYC), summing to 64 s.", "BoltzTraP2, band interpolation and Boltzmann transport (22 atoms, 37 bands, 45 irreducible k-points): 11 s on 4 vCPUs (AMD EPYC).", "BoltzTraP2, band interpolation and search for valleys (22 atoms, 37 bands, 45 irreducible k-points): 3 s on 4 vCPUs (AMD EPYC).", "Together these used 18 vCPU-minutes."]}}